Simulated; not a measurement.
{"formula": "Pt2Cu3Ga", "space_group": "Pmm2", "property": "relaxed structure and formation energy", "method": {"name": "r²SCAN", "program": "our DFT code", "known_error": "On alloys and other crystals with few anions or none in our tests, it missed measured formation enthalpies by 0.05 eV per atom and volumes by 1.5% on average. Its competing phases and elements may have used any of our builds. Put on one zero, their energies agreed within 0.13 meV per atom in nine of ten, but about one magnetic run in fifty ended in another state."}, "notes": ["A learned potential took the relaxation's first steps, and DFT finished it. No distortion of lower symmetry was looked for, except any that an order of spins or orbitals brings, so the crystal may be unstable against one.", "The values with spin–orbit coupling rest on a further run, with no atom moved. All the others leave it out. In our tests on six compounds, our DFT code and VASP differed by 0.01 eV per atom on average in the coupling's effect on the formation energy.", "The hull is built from a list of measured and predicted phases of these elements, in the same method. Most of those were relaxed by a learned potential and then loosely by DFT, which in a few left the potential's cell as it was.", "In our tests the cohesive energies of 22 transition metals missed by 0.4 eV per atom on average, and a compound carries its elements' errors in proportion.", "The states at the Fermi level are averaged over about 0.1 eV.", "A label such as Pt1 counts that element's sites, in the structure's order.", "The formation energy is relative to fcc Pt, fcc Cu and α-Ga.", "Our list of phases has no other structure of this formula, so none was compared."], "values": {"formation_energy_eV_per_atom": -0.256, "energy_above_hull_meV_per_atom": 107, "cohesive_energy_eV_per_atom": 4.57, "band_gap_eV": 0.0, "states_at_fermi_level_per_eV_per_atom": 0.25, "unenhanced_sommerfeld_coefficient_mJ_per_K2_per_mol_of_atoms": 0.59, "density_g_per_cm3": 13.54, "volume_Å3_per_atom": 13.3, "magnetic_order": "none", "formation_energy_with_spin_orbit_eV_per_atom": -0.239, "band_gap_with_spin_orbit_eV": 0.0, "states_at_fermi_level_with_spin_orbit_per_eV_per_atom": 0.26, "dimensions_of_bonding": 3, "is_polar": true, "nearest_neighbours_Å": {"Cu–Cu": 2.34, "Cu–Ga": 2.4, "Pt–Cu": 2.7, "Pt–Ga": 2.7}, "neighbours": {"Pt1": "4 Ga at 2.72 Å, 2 Pt at 2.74 Å and 8 Cu (2 at 2.74, 2 at 2.75 and 4 at 2.77 Å)", "Pt2": "10 Cu (4 at 2.70, 2 at 2.73 and 4 at 2.76 Å), 2 Ga at 2.70 Å and 2 Pt at 2.74 Å", "Cu1": "3 Cu (1 at 2.34 and 2 at 2.74 Å), 2 Ga at 2.40 Å and 6 Pt (4 at 2.70 and 2 at 2.74 Å)", "Cu2": "5 Cu (3 at 2.34 and 2 at 2.74 Å) and 6 Pt (2 at 2.75 and 4 at 2.76 Å)", "Cu3": "4 Cu (2 at 2.34 and 2 at 2.74 Å), 1 Ga at 2.40 Å and 6 Pt (2 at 2.73 and 4 at 2.77 Å)", "Ga": "3 Cu at 2.40 Å, 6 Pt (2 at 2.70 and 4 at 2.72 Å) and 2 Ga at 2.74 Å"}, "lowest_mixture_of_other_formulas": [{"formula": "Pt2Cu5Ga", "space_group": "Pbam", "share_of_atoms": 0.667, "formation_energy_eV_per_atom": -0.285, "structure_is_from": "Alexandria"}, {"formula": "Pt2CuGa", "space_group": "I4/mmm", "share_of_atoms": 0.333, "formation_energy_eV_per_atom": -0.521, "structure_is_from": "OQMD"}], "energy_above_that_mixture_meV_per_atom": 107}, "structure": {"cell": {"a": 2.736, "b": 4.106, "c": 7.102}, "sites": [["Pt", "1a", 0, 0, 0], ["Pt", "1b", 0, 0.5, 0.4886], ["Cu", "1c", 0.5, 0, 0.3344], ["Cu", "1c", 0.5, 0, 0.6634], ["Cu", "1d", 0.5, 0.5, 0.8219], ["Ga", "1d", 0.5, 0.5, 0.1604]], "relaxed_in": "r²SCAN", "before_relaxation": {"source": "a calculated one from the Alexandria database", "space_group": "Pmm2", "cell": {"a": 2.756, "b": 4.165, "c": 7.188}, "sites": [["Pt", "1a", 0, 0, 0], ["Pt", "1b", 0, 0.5, 0.4895], ["Cu", "1c", 0.5, 0, 0.3341], ["Cu", "1c", 0.5, 0, 0.6639], ["Cu", "1d", 0.5, 0.5, 0.822], ["Ga", "1d", 0.5, 0.5, 0.1609]]}}, "notes_on_the_results": {"notes": ["No lower state came from starting with parallel spins."]}, "run_times": {"relaxation_and_ground_state": ["The learned potential PET-MAD, first guess at the structure, which DFT may not use (6 atoms): 14 s on 4 vCPUs (AMD EPYC).", "Our DFT code, r²SCAN single point, 5 runs (6 atoms): from 6 s (126 k-points, spin-polarised) to 13 s (1,040 k-points) on 4 vCPUs (AMD EPYC), summing to 43 s.", "Our DFT code, r²SCAN relaxation (6 atoms, 504 k-points, 6 steps): 13 s on 4 vCPUs (AMD EPYC).", "Our DFT code, r²SCAN single point with band energies (6 atoms, 560 k-points, bands at 446 k-points): 18 s on 16 vCPUs (Intel Xeon).", "Our DFT code, r²SCAN single point with density of states (6 atoms, 264 k-points, 2,112-point k-mesh for the density of states): 17 s on 4 vCPUs (AMD EPYC).", "Our DFT code, r²SCAN+SOC single point with density of states (6 atoms, 264 k-points, 2,112-point k-mesh for the density of states): 17 s on 16 vCPUs (AMD EPYC).", "Together these used 15 vCPU-minutes."]}}